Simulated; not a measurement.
{"material": "monolayer MoSSe (Se side down) on Sb(01-12)", "family": "contacts to monolayer semiconductors", "design": {"channel": "Se-down-MoSSe", "contact": "Sb", "face": "(01-12)"}, "system": "monolayer MoSSe (Se side down) on Sb(01-12)", "channel": "MoSSe (Se side down)", "contact": "Sb", "contact_structure": "arsenic type", "contact_face": "(01-12)", "method": "One unstrained sheet on a slab of the contact, relaxed in r²SCAN+rVV10 by our DFT code, with 0.1 eV of Gaussian smearing, from a structure that the learned potential PET-MAD had chosen and relaxed. The Fermi level and the electrostatic potential are from r²SCAN+rVV10 single points in our DFT code. The work of separation is from r²SCAN+rVV10 single points on the whole and its two parts, in our DFT code. The free sheet's HSE06 band edges, from our DFT code, with corrections for spin–orbit coupling and the k-mesh from r²SCAN+rVV10 in VASP 6.6.1 (our patched build), are placed by the electrostatic potential at the sheet's innermost atoms. The values are the cells' weighted mean.", "check_against_measurements": {"summary": "Against published spectra of 18 monolayers on clean conductors (such as those of Bruix et al.), hole barriers were 0.20 eV off (root mean square, and 0.64 at worst), and the change from one channel to another 0.13 eV off, while three monolayer transistors' electron barriers (Xing et al. and Liu et al.) were 0.16 to 0.63 eV under the calculated ones. The change from one contact to another is much less sure: in those spectra it was 0.23 eV off, no better than predicting no change (0.20), and in devices, mostly of thicker flakes that were calculated as one sheet, it was 0.34 eV off against 0.42, a gain that rests on one laboratory's series, with only 5 of 14 large calculated changes measured at half their size or more. One more measured contact gave no result, as its relaxation didn't settle. A later comparison, with one spectrum each of MoSSe, WSSe, PtTe₂, phosphorene, arsenene and PbI₂ (such as that of Sakano et al.), was worse: their hole barriers were 0.38 eV off (0.73 for phosphorene), and a change of channel 0.41 eV, against 0.73 for predicting none. Beyond those, only the dichalcogenides of Mo and W, PtSe₂, InSe and GaSe were compared. The other properties, the metallic compounds and most of the other contacts weren't.", "properties": {"electron barrier": {"bar": "missed, with an error of 0.23 eV in a change of contact in spectra, against 0.20 for predicting no change, though it met the bar in devices and, over all the spectra, for a change of channel", "least_change_taken_as_resolved": "0.45 eV"}, "hole barrier": {"bar": "missed, with an error of 0.23 eV in a change of contact in spectra, against 0.20 for predicting no change, though it met the bar in devices and, over all the spectra, for a change of channel", "least_change_taken_as_resolved": "0.45 eV"}}, "failed": {"a barrier's change between two contacts, against spectra": "an error in a change of 0.23 eV, against a bar of 0.40 and 0.20 for predicting no change, though it beat that against devices"}}, "limits": "This is an ideal, clean and static contact to an undoped sheet, unlike a metal that is evaporated straight onto one. The free sheet's edges are moved rigidly, which leaves out the contact's screening of the gap and the mixing of their states. Barriers read from transistors can be far lower. Only pure Fe, Co and Ni have spin, and no charge density wave is looked for, though a contact's free top layer can relax into one. The sheet can shift one thin slab's work function by up to about 0.3 eV.", "notes": ["its edges are moved with the potential at its middle, so once carriers enter a band that lies on one side, the barriers can be off by about 0.3 eV"], "definitions": "The electron barrier is the sheet's conduction edge less the Fermi level, and the hole barrier the Fermi level less its valence edge. The spacing is between the two facing planes of atoms. The work of separation parts the two without letting either relax.", "free_sheet": {"structure": "Janus 2H", "lattice_A": [3.237, 3.237], "ionisation_energy_eV": 5.588, "electron_affinity_eV": 3.641}, "values": {"electron_barrier_eV": 0.708, "hole_barrier_eV": 1.24, "work_function_of_slab_underside_eV": 4.303, "vacuum_level_change_on_adding_sheet_eV": 0.787, "rigid_work_of_separation_J_per_m2": 0.354, "spacing_between_outer_planes_A": 3.461}, "cells": [{"contact_thickness": "8 planes", "contact_strains": [0.026, -0.0337], "area_A2": 136.09, "weight": 0.5, "values": {"electron_barrier_eV": 0.604, "hole_barrier_eV": 1.343, "work_function_of_slab_underside_eV": 4.28, "vacuum_level_change_on_adding_sheet_eV": 0.706, "rigid_work_of_separation_J_per_m2": 0.337, "spacing_between_outer_planes_A": 3.44}, "largest_force_eV_per_A": 0.014, "structure_from_learned_potential": {"cell_A": [[-4.855, -8.409, 0.0], [11.328, -8.409, 0.0], [0.0, 0.0, 29.91]], "symbols": ["Mo", "S", "Se", "Mo", "S", "Se", "Mo", "S", "Se", "Mo", "S", "Se", "Mo", "S", "Se", "Mo", "S", "Se", "Mo", "S", "Se", "Mo", "S", "Se", "Mo", "S", "Se", "Mo", "S", "Se", "Mo", "S", "Se", "Mo", "S", "Se", "Mo", "S", "Se", "Mo", "S", "Se", "Mo", "S", "Se", "Sb", "Sb", "Sb", "Sb", "Sb", "Sb", "Sb", "Sb", "Sb", "Sb", "Sb", "Sb", "Sb", "Sb", "Sb", "Sb", "Sb", "Sb", "Sb", "Sb", "Sb", "Sb", "Sb", "Sb", "Sb", "Sb", "Sb", "Sb", "Sb", "Sb", "Sb", "Sb", "Sb", "Sb", "Sb", "Sb", "Sb", "Sb", "Sb", "Sb", "Sb", "Sb", "Sb", "Sb", "Sb", "Sb", "Sb", "Sb", "Sb", "Sb", "Sb", "Sb", "Sb", "Sb", "Sb", "Sb"], "positions_A": [[4.063, -22.295, 21.366], [4.058, -20.425, 22.894], [4.066, -20.432, 19.677], [2.446, -19.49, 21.358], [2.448, -17.623, 22.893], [2.444, -17.616, 19.681], [0.832, -16.683, 21.369], [0.837, -14.816, 22.9], [0.832, -14.81, 19.689], [8.92, -25.093, 21.381], [8.921, -23.225, 22.909], [8.927, -23.226, 19.698], [7.303, -22.293, 21.377], [7.294, -20.425, 22.905], [7.304, -20.43, 19.69], [5.68, -19.496, 21.366], [5.677, -17.624, 22.895], [5.683, -17.626, 19.685], [4.064, -16.686, 21.362], [4.069, -14.817, 22.891], [4.07, -14.816, 19.679], [2.452, -13.877, 21.364], [2.453, -12.015, 22.902], [2.445, -12.005, 19.684], [10.542, -22.291, 21.379], [10.538, -20.424, 22.909], [10.54, -20.422, 19.7], [8.915, -19.495, 21.379], [8.911, -17.623, 22.906], [8.92, -17.63, 19.694], [7.299, -16.689, 21.37], [7.298, -14.817, 22.894], [7.309, -14.826, 19.68], [5.687, -13.882, 21.358], [5.686, -12.016, 22.89], [5.681, -12.009, 19.676], [4.065, -11.08, 21.366], [4.07, -9.213, 22.901], [4.06, -9.202, 19.692], [12.159, -19.49, 21.379], [12.155, -17.621, 22.91], [12.154, -17.618, 19.701], [10.534, -16.69, 21.382], [10.532, -14.816, 22.904], [10.546, -14.827, 19.694], [-0.07, 0.185, 16.116], [2.467, -3.417, 16.119], [4.997, -7.03, 16.114], [7.552, -10.628, 16.114], [-1.243, -5.817, 16.114], [1.316, -9.428, 16.11], [3.853, -13.034, 16.118], [0.5, -12.234, 16.129], [7.893, -7.427, 16.126], [-0.883, -2.618, 16.124], [1.648, -6.224, 16.121], [4.208, -9.837, 16.122], [6.744, -13.431, 16.128], [-2.032, -8.625, 16.123], [-1.846, -8.851, 13.258], [0.697, -12.455, 13.258], [8.095, -7.65, 13.258], [-0.69, -2.845, 13.258], [1.853, -6.449, 13.258], [4.396, -10.053, 13.258], [6.94, -13.657, 13.258], [3.641, -12.804, 13.243], [6.184, -16.408, 13.243], [2.254, -3.194, 13.243], [4.797, -6.798, 13.243], [7.34, -10.402, 13.243], [-1.445, -5.597, 13.243], [1.098, -9.201, 13.243], [1.164, -9.294, 9.861], [3.707, -12.898, 9.861], [6.25, -16.502, 9.861], [2.32, -3.287, 9.861], [4.863, -6.891, 9.861], [7.406, -10.495, 9.861], [-1.379, -5.69, 9.861], [6.65, -13.247, 9.87], [-2.135, -8.442, 9.87], [0.408, -12.046, 9.87], [7.806, -7.24, 9.87], [-0.979, -2.435, 9.87], [1.564, -6.039, 9.87], [4.107, -9.643, 9.87], [4.173, -9.736, 7.014], [6.716, -13.34, 7.014], [-2.069, -8.535, 7.014], [0.474, -12.139, 7.014], [7.872, -7.333, 7.014], [-0.913, -2.528, 7.014], [1.63, -6.132, 7.014], [-1.669, -5.28, 7.0], [0.874, -8.884, 7.0], [3.418, -12.488, 7.0], [5.961, -16.092, 7.0], [2.03, -2.877, 7.0], [4.574, -6.481, 7.0], [7.117, -10.085, 7.0]]}, "structure_after_dft": {"cell_A": [[-4.855, -8.409, 0.0], [11.328, -8.409, 0.0], [0.0, 0.0, 29.91]], "symbols": ["Mo", "S", "Se", "Mo", "S", "Se", "Mo", "S", "Se", "Mo", "S", "Se", "Mo", "S", "Se", "Mo", "S", "Se", "Mo", "S", "Se", "Mo", "S", "Se", "Mo", "S", "Se", "Mo", "S", "Se", "Mo", "S", "Se", "Mo", "S", "Se", "Mo", "S", "Se", "Mo", "S", "Se", "Mo", "S", "Se", "Sb", "Sb", "Sb", "Sb", "Sb", "Sb", "Sb", "Sb", "Sb", "Sb", "Sb", "Sb", "Sb", "Sb", "Sb", "Sb", "Sb", "Sb", "Sb", "Sb", "Sb", "Sb", "Sb", "Sb", "Sb", "Sb", "Sb", "Sb", "Sb", "Sb", "Sb", "Sb", "Sb", "Sb", "Sb", "Sb", "Sb", "Sb", "Sb", "Sb", "Sb", "Sb", "Sb", "Sb", "Sb", "Sb", "Sb", "Sb", "Sb", "Sb", "Sb", "Sb", "Sb", "Sb", "Sb", "Sb"], "positions_A": [[4.064, -22.298, 21.372], [4.06, -20.426, 22.889], [4.064, -20.433, 19.67], [2.446, -19.489, 21.363], [2.453, -17.623, 22.889], [2.441, -17.618, 19.669], [0.833, -16.681, 21.378], [0.846, -14.817, 22.904], [0.824, -14.81, 19.686], [8.917, -25.095, 21.4], [8.92, -23.225, 22.919], [8.931, -23.23, 19.711], [7.3, -22.297, 21.386], [7.285, -20.429, 22.908], [7.308, -20.432, 19.686], [5.679, -19.495, 21.368], [5.671, -17.626, 22.893], [5.685, -17.623, 19.677], [4.064, -16.685, 21.362], [4.072, -14.817, 22.886], [4.073, -14.811, 19.672], [2.454, -13.879, 21.368], [2.454, -12.017, 22.898], [2.447, -12.005, 19.678], [10.544, -22.292, 21.398], [10.543, -20.424, 22.919], [10.528, -20.424, 19.707], [8.913, -19.498, 21.402], [8.911, -17.622, 22.916], [8.914, -17.638, 19.71], [7.295, -16.691, 21.384], [7.298, -14.816, 22.896], [7.308, -14.832, 19.677], [5.689, -13.881, 21.364], [5.689, -12.015, 22.89], [5.678, -12.006, 19.671], [4.067, -11.077, 21.378], [4.074, -9.212, 22.909], [4.057, -9.198, 19.706], [12.157, -19.491, 21.384], [12.152, -17.626, 22.914], [12.155, -17.62, 19.696], [10.534, -16.692, 21.39], [10.531, -14.819, 22.905], [10.542, -14.829, 19.69], [-0.064, 0.16, 15.994], [2.472, -3.45, 15.996], [5.0, -7.069, 15.995], [7.559, -10.658, 15.994], [-1.243, -5.836, 15.988], [1.319, -9.465, 15.992], [3.848, -13.075, 15.993], [0.498, -12.227, 16.251], [7.876, -7.427, 16.253], [-0.891, -2.599, 16.255], [1.627, -6.207, 16.241], [4.198, -9.84, 16.238], [6.727, -13.416, 16.254], [-2.037, -8.602, 16.238], [-1.846, -8.851, 13.355], [0.697, -12.455, 13.355], [8.095, -7.65, 13.355], [-0.69, -2.845, 13.355], [1.853, -6.449, 13.355], [4.396, -10.053, 13.355], [6.94, -13.657, 13.355], [3.641, -12.804, 13.101], [6.184, -16.408, 13.101], [2.254, -3.194, 13.101], [4.797, -6.798, 13.101], [7.34, -10.402, 13.101], [-1.445, -5.597, 13.101], [1.098, -9.201, 13.101], [1.164, -9.294, 9.771], [3.707, -12.898, 9.771], [6.25, -16.502, 9.771], [2.32, -3.287, 9.771], [4.863, -6.891, 9.771], [7.406, -10.495, 9.771], [-1.379, -5.69, 9.771], [6.65, -13.247, 10.024], [-2.135, -8.442, 10.024], [0.408, -12.046, 10.024], [7.806, -7.24, 10.024], [-0.979, -2.435, 10.024], [1.564, -6.039, 10.024], [4.107, -9.643, 10.024], [4.173, -9.736, 7.154], [6.716, -13.34, 7.154], [-2.069, -8.535, 7.154], [0.474, -12.139, 7.154], [7.872, -7.333, 7.154], [-0.913, -2.528, 7.154], [1.63, -6.132, 7.154], [-1.669, -5.28, 6.857], [0.874, -8.884, 6.857], [3.418, -12.488, 6.857], [5.961, -16.092, 6.857], [2.03, -2.877, 6.857], [4.574, -6.481, 6.857], [7.117, -10.085, 6.857]]}}, {"contact_thickness": "10 planes", "contact_strains": [0.026, -0.0337], "area_A2": 136.09, "weight": 0.5, "values": {"electron_barrier_eV": 0.811, "hole_barrier_eV": 1.137, "work_function_of_slab_underside_eV": 4.327, "vacuum_level_change_on_adding_sheet_eV": 0.868, "rigid_work_of_separation_J_per_m2": 0.371, "spacing_between_outer_planes_A": 3.483}, "largest_force_eV_per_A": 0.019, "structure_from_learned_potential": {"cell_A": [[-4.855, -8.409, 0.0], [11.328, -8.409, 0.0], [0.0, 0.0, 32.997]], "symbols": ["Mo", "S", "Se", "Mo", "S", "Se", "Mo", "S", "Se", "Mo", "S", "Se", "Mo", "S", "Se", "Mo", "S", "Se", "Mo", "S", "Se", "Mo", "S", "Se", "Mo", "S", "Se", "Mo", "S", "Se", "Mo", "S", "Se", "Mo", "S", "Se", "Mo", "S", "Se", "Mo", "S", "Se", "Mo", "S", "Se", "Sb", "Sb", "Sb", "Sb", "Sb", "Sb", "Sb", "Sb", "Sb", "Sb", "Sb", "Sb", "Sb", "Sb", "Sb", "Sb", "Sb", "Sb", "Sb", "Sb", "Sb", "Sb", "Sb", "Sb", "Sb", "Sb", "Sb", "Sb", "Sb", "Sb", "Sb", "Sb", "Sb", "Sb", "Sb", "Sb", "Sb", "Sb", "Sb", "Sb", "Sb", "Sb", "Sb", "Sb", "Sb", "Sb", "Sb", "Sb", "Sb", "Sb", "Sb", "Sb", "Sb", "Sb", "Sb", "Sb", "Sb", "Sb", "Sb", "Sb", "Sb", "Sb", "Sb", "Sb", "Sb", "Sb", "Sb", "Sb", "Sb", "Sb"], "positions_A": [[4.057, -22.298, 24.452], [4.052, -20.428, 25.981], [4.06, -20.434, 22.764], [2.44, -19.492, 24.444], [2.441, -17.625, 25.979], [2.438, -17.619, 22.766], [0.825, -16.685, 24.454], [0.832, -14.819, 25.986], [0.826, -14.812, 22.775], [8.913, -25.096, 24.466], [8.916, -23.228, 25.994], [8.922, -23.229, 22.78], [7.298, -22.295, 24.462], [7.288, -20.428, 25.992], [7.297, -20.432, 22.774], [5.674, -19.499, 24.453], [5.671, -17.626, 25.981], [5.676, -17.63, 22.772], [4.057, -16.69, 24.449], [4.065, -14.819, 25.976], [4.065, -14.82, 22.764], [2.448, -13.88, 24.45], [2.448, -12.018, 25.987], [2.438, -12.008, 22.768], [10.537, -22.294, 24.464], [10.532, -20.427, 25.995], [10.534, -20.424, 22.787], [8.909, -19.497, 24.464], [8.904, -17.626, 25.993], [8.914, -17.632, 22.779], [7.293, -16.692, 24.454], [7.291, -14.82, 25.98], [7.304, -14.828, 22.764], [5.682, -13.885, 24.442], [5.679, -12.018, 25.975], [5.676, -12.011, 22.761], [4.059, -11.083, 24.451], [4.063, -9.216, 25.986], [4.054, -9.206, 22.777], [12.154, -19.492, 24.465], [12.15, -17.624, 25.997], [12.146, -17.62, 22.786], [10.528, -16.693, 24.469], [10.528, -14.818, 25.99], [10.54, -14.83, 22.782], [-0.056, 0.193, 19.226], [2.482, -3.413, 19.232], [5.012, -7.026, 19.22], [7.569, -10.622, 19.225], [-1.226, -5.809, 19.22], [1.333, -9.427, 19.212], [3.874, -13.027, 19.237], [0.489, -12.225, 19.192], [7.879, -7.415, 19.189], [-0.895, -2.607, 19.185], [1.637, -6.212, 19.184], [4.196, -9.829, 19.182], [6.735, -13.421, 19.193], [-2.048, -8.612, 19.186], [-1.846, -8.851, 16.259], [0.697, -12.455, 16.259], [8.095, -7.65, 16.259], [-0.69, -2.845, 16.259], [1.853, -6.449, 16.259], [4.396, -10.053, 16.259], [6.94, -13.657, 16.259], [3.641, -12.804, 16.267], [6.184, -16.408, 16.267], [2.254, -3.194, 16.267], [4.797, -6.798, 16.267], [7.34, -10.402, 16.267], [-1.445, -5.597, 16.267], [1.098, -9.201, 16.267], [1.164, -9.294, 13.135], [3.707, -12.898, 13.135], [6.25, -16.502, 13.135], [2.32, -3.287, 13.135], [4.863, -6.891, 13.135], [7.406, -10.495, 13.135], [-1.379, -5.69, 13.135], [6.65, -13.247, 13.088], [-2.135, -8.442, 13.088], [0.408, -12.046, 13.088], [7.806, -7.24, 13.088], [-0.979, -2.435, 13.088], [1.564, -6.039, 13.088], [4.107, -9.643, 13.088], [4.173, -9.736, 9.954], [6.716, -13.34, 9.954], [-2.069, -8.535, 9.954], [0.474, -12.139, 9.954], [7.872, -7.333, 9.954], [-0.913, -2.528, 9.954], [1.63, -6.132, 9.954], [-1.669, -5.28, 9.955], [0.874, -8.884, 9.955], [3.418, -12.488, 9.955], [5.961, -16.092, 9.955], [2.03, -2.877, 9.955], [4.574, -6.481, 9.955], [7.117, -10.085, 9.955], [7.182, -10.178, 7.031], [-1.603, -5.373, 7.031], [0.94, -8.977, 7.031], [3.483, -12.581, 7.031], [6.026, -16.185, 7.031], [2.096, -2.97, 7.031], [4.639, -6.574, 7.031], [1.341, -5.722, 7.0], [3.884, -9.326, 7.0], [6.427, -12.93, 7.0], [-2.358, -8.125, 7.0], [0.185, -11.729, 7.0], [7.583, -6.924, 7.0], [-1.202, -2.118, 7.0]]}, "structure_after_dft": {"cell_A": [[-4.855, -8.409, 0.0], [11.328, -8.409, 0.0], [0.0, 0.0, 32.997]], "symbols": ["Mo", "S", "Se", "Mo", "S", "Se", "Mo", "S", "Se", "Mo", "S", "Se", "Mo", "S", "Se", "Mo", "S", "Se", "Mo", "S", "Se", "Mo", "S", "Se", "Mo", "S", "Se", "Mo", "S", "Se", "Mo", "S", "Se", "Mo", "S", "Se", "Mo", "S", "Se", "Mo", "S", "Se", "Mo", "S", "Se", "Sb", "Sb", "Sb", "Sb", "Sb", "Sb", "Sb", "Sb", "Sb", "Sb", "Sb", "Sb", "Sb", "Sb", "Sb", "Sb", "Sb", "Sb", "Sb", "Sb", "Sb", "Sb", "Sb", "Sb", "Sb", "Sb", "Sb", "Sb", "Sb", "Sb", "Sb", "Sb", "Sb", "Sb", "Sb", "Sb", "Sb", "Sb", "Sb", "Sb", "Sb", "Sb", "Sb", "Sb", "Sb", "Sb", "Sb", "Sb", "Sb", "Sb", "Sb", "Sb", "Sb", "Sb", "Sb", "Sb", "Sb", "Sb", "Sb", "Sb", "Sb", "Sb", "Sb", "Sb", "Sb", "Sb", "Sb", "Sb", "Sb", "Sb"], "positions_A": [[4.061, -22.297, 24.406], [4.053, -20.426, 25.924], [4.064, -20.432, 22.704], [2.443, -19.489, 24.394], [2.444, -17.624, 25.923], [2.439, -17.614, 22.704], [0.826, -16.682, 24.408], [0.837, -14.817, 25.935], [0.827, -14.808, 22.722], [8.915, -25.096, 24.427], [8.919, -23.226, 25.946], [8.922, -23.23, 22.732], [7.299, -22.296, 24.42], [7.288, -20.427, 25.94], [7.298, -20.432, 22.718], [5.675, -19.496, 24.409], [5.672, -17.624, 25.93], [5.675, -17.628, 22.717], [4.06, -16.686, 24.404], [4.071, -14.816, 25.924], [4.066, -14.818, 22.708], [2.452, -13.879, 24.406], [2.452, -12.016, 25.934], [2.44, -12.007, 22.712], [10.539, -22.292, 24.422], [10.535, -20.426, 25.946], [10.532, -20.424, 22.732], [8.91, -19.496, 24.423], [8.903, -17.625, 25.943], [8.913, -17.632, 22.729], [7.292, -16.691, 24.409], [7.294, -14.818, 25.925], [7.304, -14.827, 22.704], [5.685, -13.882, 24.395], [5.685, -12.015, 25.92], [5.676, -12.008, 22.7], [4.063, -11.078, 24.407], [4.069, -9.213, 25.937], [4.053, -9.204, 22.727], [12.154, -19.491, 24.422], [12.151, -17.624, 25.95], [12.147, -17.621, 22.739], [10.528, -16.692, 24.429], [10.528, -14.817, 25.941], [10.541, -14.831, 22.733], [-0.066, 0.178, 19.238], [2.468, -3.431, 19.244], [4.994, -7.05, 19.234], [7.556, -10.644, 19.241], [-1.248, -5.821, 19.227], [1.318, -9.448, 19.225], [3.848, -13.055, 19.243], [0.499, -12.203, 19.194], [7.881, -7.401, 19.193], [-0.885, -2.578, 19.193], [1.636, -6.184, 19.188], [4.204, -9.812, 19.181], [6.734, -13.396, 19.192], [-2.037, -8.586, 19.184], [-1.846, -8.851, 16.281], [0.697, -12.455, 16.281], [8.095, -7.65, 16.281], [-0.69, -2.845, 16.281], [1.853, -6.449, 16.281], [4.396, -10.053, 16.281], [6.94, -13.657, 16.281], [3.641, -12.804, 16.298], [6.184, -16.408, 16.298], [2.254, -3.194, 16.298], [4.797, -6.798, 16.298], [7.34, -10.402, 16.298], [-1.445, -5.597, 16.298], [1.098, -9.201, 16.298], [1.164, -9.294, 13.174], [3.707, -12.898, 13.174], [6.25, -16.502, 13.174], [2.32, -3.287, 13.174], [4.863, -6.891, 13.174], [7.406, -10.495, 13.174], [-1.379, -5.69, 13.174], [6.65, -13.247, 13.098], [-2.135, -8.442, 13.098], [0.408, -12.046, 13.098], [7.806, -7.24, 13.098], [-0.979, -2.435, 13.098], [1.564, -6.039, 13.098], [4.107, -9.643, 13.098], [4.173, -9.736, 9.987], [6.716, -13.34, 9.987], [-2.069, -8.535, 9.987], [0.474, -12.139, 9.987], [7.872, -7.333, 9.987], [-0.913, -2.528, 9.987], [1.63, -6.132, 9.987], [-1.669, -5.28, 10.015], [0.874, -8.884, 10.015], [3.418, -12.488, 10.015], [5.961, -16.092, 10.015], [2.03, -2.877, 10.015], [4.574, -6.481, 10.015], [7.117, -10.085, 10.015], [7.182, -10.178, 7.11], [-1.603, -5.373, 7.11], [0.94, -8.977, 7.11], [3.483, -12.581, 7.11], [6.026, -16.185, 7.11], [2.096, -2.97, 7.11], [4.639, -6.574, 7.11], [1.341, -5.722, 7.043], [3.884, -9.326, 7.043], [6.427, -12.93, 7.043], [-2.358, -8.125, 7.043], [0.185, -11.729, 7.043], [7.583, -6.924, 7.043], [-1.202, -2.118, 7.043]]}}], "notes_on_the_results": {"notes": ["in the first cell, the slab no longer has its crystal's structure, since two of its planes that were built 0.21 Å apart have changed places, and lie 0.25 Å apart", "in the second cell, the slab no longer has its crystal's structure, since two of its planes that were built 0.21 Å apart are now nearly level (0.03 Å apart)", "the sheet is polar, so its ionisation energy and affinity are those of the side that faces the contact; on the free sheet's far side the vacuum level differs from that side's by +0.74 eV, in r²SCAN+rVV10"]}, "run_times": ["starting structure from the learned potential PET-MAD, 2 runs (101 to 115 atoms): 40 to 45 s each on 16 vCPUs (AMD EPYC).", "r²SCAN+rVV10 relaxation in our DFT code, 2 runs (101 to 115 atoms): 550 to 1,430 s each on 60 vCPUs (AMD EPYC).", "r²SCAN+rVV10 single point in our DFT code, 2 runs (101 to 115 atoms): 145 to 176 s each on 60 vCPUs (AMD EPYC).", "r²SCAN+rVV10 single points on the whole and its two parts in our DFT code, 2 runs (101 to 115 atoms): 179 to 202 s each on 60 vCPUs (AMD EPYC)."]}